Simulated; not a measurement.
{"formula": "Ba2Ir3O10", "space_group": "C2/m", "property": "dielectric response", "method": {"name": "PBEsol+U (U = 2.5 eV on Ir) perturbation theory, at 0 K", "program": "dft", "known_error": "In our tests of PBEsol on magnetic insulators, nearly all with a U, the electronic permittivity was typically 17% above the measured one (17 crystals, whose mean errors ran from 5 to 40%), and the static one typically 15% off, mostly too high, and at worst by about 43% (19, many measured at room temperature), but no tested crystal had a moment on a 4d or 5d metal."}, "notes": ["HSE06, or a U, can also open a gap in a crystal that is really a metal, and an insulator's response then doesn't apply to it.", "The remaining notes are on the crystal's structure and ground state.", "Without a U, r²SCAN can turn an insulating oxide or halide with moments into a metal.", "The magnetic orders were compared without spin–orbit coupling, which is strong on Ir, and can change which is lowest.", "r²SCAN can give a metal moments that are too large, or that the real one lacks, and can choose the wrong order."], "caution": "Some of these results are doubtful; see the notes after them.", "structure": {"cell": {"a": 18.256, "b": 6.082, "c": 7.629, "beta": 112.65}, "sites": [["Ba", "4i", 0.114, 0, 0.7195], ["Ba", "4i", 0.2154, 0, 0.3035], ["Ir", "4g", 0, 0.2474, 0], ["Ir", "4i", 0.3226, 0, 0.9846], ["Ir", "4i", 0.4211, 0, 0.5332], ["O", "4e", 0.25, 0.25, 0], ["O", "4h", 0, 0.295, 0.5], ["O", "4i", 0.022, 0, 0.1752], ["O", "4i", 0.2707, 0, 0.7288], ["O", "4i", 0.3675, 0, 0.2613], ["O", "4i", 0.4754, 0, 0.816], ["O", "8j", 0.1087, 0.2555, 0.017], ["O", "8j", 0.1428, 0.2703, 0.4574]], "relaxed_in": "r²SCAN", "starting_structure": "a calculated one from the Alexandria database"}, "values": {"static_permittivity": null, "electronic_permittivity": null, "ionic_permittivity": null, "refractive_index": null, "principal_refractive_indices": null, "birefringence": null, "reflectance_below_the_gap": null, "electronic_polarisability_Å3_per_formula_unit": null, "static_permittivity_tensor": null, "electronic_permittivity_tensor": null, "born_charges_e": null, "infrared_active_frequencies_cm-1": null, "permittivity_that_each_adds": null, "other_optical_frequencies_cm-1": null, "highest_polar_longitudinal_frequency_cm-1": null}, "ground_state": {"method": "r²SCAN", "program": "dft", "energy_above_hull_meV_per_atom": 28, "magnetic_order": "antiferromagnetic"}, "notes_on_the_results": {"notes": ["No permittivity is given. In r²SCAN the gap is under 0.3 eV, so the crystal was relaxed again in PBEsol+U, with a U of 2.5 eV on Ir. These results are for that crystal, and the structure that is given is the one from which it began. The new cell is 1.9% smaller. In PBEsol+U the crystal has no gap, so it screens a steady field completely.", "The crystal has no gap in r²SCAN, and a separate run found one of 0.67 eV in HSE06. That gap is without spin–orbit coupling, which could narrow or close it.", "The remaining notes are on the crystal's structure and ground state.", "In its magnetic order, a distortion shifts atoms by up to 0.01 Å, which is averaged out in the structure that is given."]}, "run_times": {"this_property": ["PBEsol+U single point, 9 runs (60 atoms, spin-polarised): from 15 s (18 k-points) to 4.4 min (140 k-points) on 16 vCPUs, summing to 10 min.", "PBEsol+U search for the lowest filling of the orbitals (60 atoms, 8 k-points, spin-polarised, light settings): 8.8 min on 16 vCPUs (Intel Xeon).", "PBEsol+U relaxation (60 atoms, 60 k-points, spin-polarised, 7 steps): 3.0 min on 16 vCPUs (AMD EPYC).", "PBEsol+U single point with band energies (60 atoms, 140 k-points, bands at 202 k-points, spin-polarised): 9.9 min on 16 vCPUs (Intel Xeon).", "Together these used 8.4 vCPU-hours."]}}